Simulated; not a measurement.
{"formula": "Ni6GaAl3", "space_group": "P2_1/m", "property": "Bader charges", "method": {"name": "r²SCAN, with Bader's analysis of the density", "program": "our DFT code", "known_error": "In our tests on over 100 crystals, our DFT code's and VASP's mean charges of an element differed by 0.01 e in the median, and by about 0.3 e at most, in perchlorates, where our DFT code's match a calculation with all the electrons."}, "notes": ["Sites are numbered by element in the order of the structure's list, and are given only where an element's atoms differ by 0.05 e or more.", "A Bader charge is not an oxidation state: in a salt it's usually smaller, and in an alloy it also counts how the atoms share the space.", "Our own script averages the atoms' charges, and gives any maximum of the density on a bond between two like atoms of a non-metal or metalloid to those atoms.", "Electrons between the atoms, as in an electride, count as an atom's unless the density has a maximum there."], "values": {"mean_charges_e": {"Ni": -1.01, "Ga": 0.31, "Al": 1.93}, "charges_of_unlike_sites_e": {"Ni1": -1.53, "Ni2": -1.01, "Ni3": -0.18, "Ni4": -1.07, "Ni5": -0.99, "Ni6": -1.32}, "mean_basin_volumes_Å3": {"Ni": 14.4, "Ga": 11.7, "Al": 5.5}}, "structure": {"cell": {"a": 6.961, "b": 4.018, "c": 8.537, "beta": 106.22}, "sites": [["Ni", "2e", 0.0491, 0.25, 0.4043], ["Ni", "2e", 0.2523, 0.25, 0.9984], ["Ni", "2e", 0.3506, 0.25, 0.3039], ["Ni", "2e", 0.4438, 0.25, 0.6016], ["Ni", "2e", 0.6501, 0.25, 0.1959], ["Ni", "2e", 0.8534, 0.25, 0.7998], ["Ga", "2e", 0.5562, 0.25, 0.8913], ["Al", "2e", 0.1487, 0.25, 0.7006], ["Al", "2e", 0.7382, 0.25, 0.5017], ["Al", "2e", 0.9593, 0.25, 0.1049]], "relaxed_in": "r²SCAN", "starting_structure": "a calculated one from the Alexandria database"}, "ground_state": {"method": "r²SCAN", "program": "our DFT code", "energy_above_hull_meV_per_atom": 38, "magnetic_order": "none"}, "run_times": {"this_property": ["Our DFT code, r²SCAN single point with Bader charges (20 atoms, 360 k-points): 88 s on 16 vCPUs (Intel Xeon)."]}}